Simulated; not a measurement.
{"series": "Ge on As in AlAs", "what_changes": "the dopant's concentration, and with it the shape of its ordered array", "about": "These values are gathered from the members' own records, and the series may have further members that aren't given here. A pair of members is compared in the methods that have both. The methods disagree on it if two put it in opposite orders, each by more than any stated margin, and it's otherwise too close to tell if one is within that margin. Signs are counted likewise. A percentage is null where the mean size is within the margin. Agreement between methods doesn't show that they're right.", "quantities": [{"quantity": "free electrons for each dopant, with holes negative", "methods_and_checks": ["Plane-wave PAW calculations in VASP 6.6.1 (our patched build) of ordered supercells with the undoped lattice, on r²SCAN's structures (with rVV10 in a layered host), with no spin–orbit coupling. Our own script unfolds their bands onto the host's."], "members": [{"member": "1.56% of the As sites (3.4×10²⁰ cm⁻³)", "note": "In r²SCAN, TASK and LAK its carriers are neither clearly free nor clearly bound. In r²SCAN, TASK and LAK a band edge isn't well defined."}, {"member": "3.12% of the As sites (6.8×10²⁰ cm⁻³)", "note": "In HSE06 it has a moment. In HSE06, r²SCAN, TASK and LAK it mixes so much with the band that its mass is rough.", "HSE06": -1.0, "r²SCAN": -1.0, "TASK": -1.0, "LAK": -1.0}, {"member": "6.25% of the As sites (1.4×10²¹ cm⁻³)", "note": "In HSE06, r²SCAN, TASK and LAK it mixes so much with the band that its mass is rough.", "HSE06": -1.0, "r²SCAN": -1.0, "TASK": -1.0, "LAK": -1.0}], "agreement": {"margin": 0.15, "all methods": {"on_each_member's_sign": {"agree": 2, "disagree": 0}, "on_each_pair's_order": {"agree": 0, "disagree": 0, "too_close_to_tell": 1}}, "r²SCAN against HSE06": {"on_each_member's_sign": {"agree": 2, "disagree": 0}, "on_each_pair's_order": {"agree": 0, "disagree": 0, "too_close_to_tell": 1}, "mean_difference": 0.0, "mean_absolute_difference_as_percent_of_the_mean_size": 0.0, "mean_absolute_difference_in_changes_between_members_as_percent_of_their_mean_size": null}, "TASK against HSE06": {"on_each_member's_sign": {"agree": 2, "disagree": 0}, "on_each_pair's_order": {"agree": 0, "disagree": 0, "too_close_to_tell": 1}, "mean_difference": 0.0, "mean_absolute_difference_as_percent_of_the_mean_size": 0.0, "mean_absolute_difference_in_changes_between_members_as_percent_of_their_mean_size": null}, "LAK against HSE06": {"on_each_member's_sign": {"agree": 2, "disagree": 0}, "on_each_pair's_order": {"agree": 0, "disagree": 0, "too_close_to_tell": 1}, "mean_difference": 0.0, "mean_absolute_difference_as_percent_of_the_mean_size": 0.0, "mean_absolute_difference_in_changes_between_members_as_percent_of_their_mean_size": null}}}, {"quantity": "the change in the gap between the host's band edges, at the undoped lattice, in eV", "methods_and_checks": ["Plane-wave PAW calculations in VASP 6.6.1 (our patched build) of ordered supercells with the undoped lattice, on r²SCAN's structures (with rVV10 in a layered host), with no spin–orbit coupling. Our own script unfolds their bands onto the host's. None of these functionals has the carriers' dynamical screening, which narrows a real doped crystal's gap, and only the hybrid has part of their exchange. The gap's narrowing by carriers missed our check: for Si in β-Ga₂O₃ and Zn in GaAs, HSE06 gave only about 12% of that inferred from measurements, and the meta-GGAs about 5%. For 11 isovalent dopants in tetrahedral hosts and In₂O₃, HSE06's change of gap, with the lattice free, always had the measured sign, and a median error of 0.02 eV, or 18% (15 to 34% in the meta-GGAs). It missed our check on the differences between one host's dopants. The array's shape matters. For 147 dopants in two shapes of cell, scaled to one concentration, r²SCAN's change of gap differed by a median of 0.012 eV (28% of it), and for one in ten by over 0.04 eV, or more than its own size. The edges are the host's own, at Γ and at X, and each is the mean of any states that the dopant splits, at one k-point of the cell. Its own states, a split-off one or another valley may lie further into the gap."], "members": [{"member": "1.56% of the As sites (3.4×10²⁰ cm⁻³)", "note": "In r²SCAN, TASK and LAK its carriers are neither clearly free nor clearly bound. In r²SCAN, TASK and LAK a band edge isn't well defined."}, {"member": "3.12% of the As sites (6.8×10²⁰ cm⁻³)", "note": "In HSE06 it has a moment. In HSE06, r²SCAN, TASK and LAK it mixes so much with the band that its mass is rough.", "HSE06": -0.164, "r²SCAN": -0.144, "TASK": -0.173, "LAK": -0.157}, {"member": "6.25% of the As sites (1.4×10²¹ cm⁻³)", "note": "In HSE06, r²SCAN, TASK and LAK it mixes so much with the band that its mass is rough.", "HSE06": -0.23, "r²SCAN": -0.203, "TASK": -0.244, "LAK": -0.221}], "agreement": {"margin": 0.01, "all methods": {"on_each_member's_sign": {"agree": 2, "disagree": 0}, "on_each_pair's_order": {"agree": 1, "disagree": 0}}, "r²SCAN against HSE06": {"on_each_member's_sign": {"agree": 2, "disagree": 0}, "on_each_pair's_order": {"agree": 1, "disagree": 0}, "mean_difference": 0.0235, "mean_absolute_difference_as_percent_of_the_mean_size": 11.9, "mean_absolute_difference_in_changes_between_members_as_percent_of_their_mean_size": 10.6}, "TASK against HSE06": {"on_each_member's_sign": {"agree": 2, "disagree": 0}, "on_each_pair's_order": {"agree": 1, "disagree": 0}, "mean_difference": -0.0115, "mean_absolute_difference_as_percent_of_the_mean_size": 5.8, "mean_absolute_difference_in_changes_between_members_as_percent_of_their_mean_size": 7.6}, "LAK against HSE06": {"on_each_member's_sign": {"agree": 2, "disagree": 0}, "on_each_pair's_order": {"agree": 1, "disagree": 0}, "mean_difference": 0.008, "mean_absolute_difference_as_percent_of_the_mean_size": 4.1, "mean_absolute_difference_in_changes_between_members_as_percent_of_their_mean_size": 3.0}}}, {"quantity": "the change in the gap once the lattice is free, in eV", "methods_and_checks": ["Plane-wave PAW calculations in VASP 6.6.1 (our patched build) of ordered supercells with the undoped lattice, on r²SCAN's structures (with rVV10 in a layered host), with no spin–orbit coupling. Our own script unfolds their bands onto the host's. None of these functionals has the carriers' dynamical screening, which narrows a real doped crystal's gap, and only the hybrid has part of their exchange. The gap's narrowing by carriers missed our check: for Si in β-Ga₂O₃ and Zn in GaAs, HSE06 gave only about 12% of that inferred from measurements, and the meta-GGAs about 5%. For 11 isovalent dopants in tetrahedral hosts and In₂O₃, HSE06's change of gap, with the lattice free, always had the measured sign, and a median error of 0.02 eV, or 18% (15 to 34% in the meta-GGAs). It missed our check on the differences between one host's dopants. The array's shape matters. For 147 dopants in two shapes of cell, scaled to one concentration, r²SCAN's change of gap differed by a median of 0.012 eV (28% of it), and for one in ten by over 0.04 eV, or more than its own size. The edges are the host's own, at Γ and at X, and each is the mean of any states that the dopant splits, at one k-point of the cell. Its own states, a split-off one or another valley may lie further into the gap. To that is added the undoped host's change of gap, in r²SCAN, under the strain that would free the doped cell."], "members": [{"member": "1.56% of the As sites (3.4×10²⁰ cm⁻³)", "note": "In r²SCAN, TASK and LAK its carriers are neither clearly free nor clearly bound. In r²SCAN, TASK and LAK a band edge isn't well defined."}, {"member": "3.12% of the As sites (6.8×10²⁰ cm⁻³)", "note": "In HSE06 it has a moment. In HSE06, r²SCAN, TASK and LAK it mixes so much with the band that its mass is rough.", "HSE06": -0.16, "r²SCAN": -0.141, "TASK": -0.17, "LAK": -0.154}, {"member": "6.25% of the As sites (1.4×10²¹ cm⁻³)", "note": "In HSE06, r²SCAN, TASK and LAK it mixes so much with the band that its mass is rough.", "HSE06": -0.225, "r²SCAN": -0.198, "TASK": -0.239, "LAK": -0.215}], "agreement": {"margin": 0.01, "all methods": {"on_each_member's_sign": {"agree": 2, "disagree": 0}, "on_each_pair's_order": {"agree": 1, "disagree": 0}}, "r²SCAN against HSE06": {"on_each_member's_sign": {"agree": 2, "disagree": 0}, "on_each_pair's_order": {"agree": 1, "disagree": 0}, "mean_difference": 0.023, "mean_absolute_difference_as_percent_of_the_mean_size": 11.9, "mean_absolute_difference_in_changes_between_members_as_percent_of_their_mean_size": 12.3}, "TASK against HSE06": {"on_each_member's_sign": {"agree": 2, "disagree": 0}, "on_each_pair's_order": {"agree": 1, "disagree": 0}, "mean_difference": -0.012, "mean_absolute_difference_as_percent_of_the_mean_size": 6.2, "mean_absolute_difference_in_changes_between_members_as_percent_of_their_mean_size": 6.2}, "LAK against HSE06": {"on_each_member's_sign": {"agree": 2, "disagree": 0}, "on_each_pair's_order": {"agree": 1, "disagree": 0}, "mean_difference": 0.008, "mean_absolute_difference_as_percent_of_the_mean_size": 4.2, "mean_absolute_difference_in_changes_between_members_as_percent_of_their_mean_size": 6.2}}}, {"quantity": "the lattice's mean linear strain over the dopants' density, in Å³", "methods_and_checks": ["r²SCAN in VASP 6.6.1 (our patched build): the stress of an ordered supercell, relaxed at the undoped lattice, over the host's stiffness. Against measured lattices, for 17 dopants in Si, Ge, diamond, GaAs, GaSb and two oxides, the median error in the strain over the dopants' density was 0.25 Å³, or 9%, with every sign right, which passed our check. In those oxides, Nb's in SrTiO₃ was 1% too large, and Sn's in In₂O₃ 37% too small. It has no layered host."], "members": [{"member": "1.56% of the As sites (3.4×10²⁰ cm⁻³)", "note": "In r²SCAN, TASK and LAK its carriers are neither clearly free nor clearly bound. In r²SCAN, TASK and LAK a band edge isn't well defined.", "r²SCAN": 1.01}, {"member": "3.12% of the As sites (6.8×10²⁰ cm⁻³)", "note": "In HSE06 it has a moment. In HSE06, r²SCAN, TASK and LAK it mixes so much with the band that its mass is rough.", "r²SCAN": 1.0}, {"member": "6.25% of the As sites (1.4×10²¹ cm⁻³)", "note": "In HSE06, r²SCAN, TASK and LAK it mixes so much with the band that its mass is rough.", "r²SCAN": 0.91}]}, {"quantity": "the Fermi level's depth into the valence band, in eV", "methods_and_checks": ["Plane-wave PAW calculations in VASP 6.6.1 (our patched build) of ordered supercells with the undoped lattice, on r²SCAN's structures (with rVV10 in a layered host), with no spin–orbit coupling. Our own script unfolds their bands onto the host's. The rise of the absorption edge, or of the Fermi level over the valence edge, missed our check: for 10 donors in oxides and GaN, HSE06's was always above the measured one, by a median of 0.24 eV, or 82%, and the meta-GGAs' by 0.23 to 0.29 eV. It had the right order in 39 of the 41 pairs of one lab's samples that differ by over 0.05 eV. Between two shapes of cell, for 120 donors and acceptors in r²SCAN, the dopant's effect on the Fermi level differed by a median of 0.006 eV (2% of its depth), and for one in ten by over 0.04 eV (9%). Its effect on the mass differed by under 4% of the mass for nine in ten."], "members": [{"member": "3.12% of the As sites (6.8×10²⁰ cm⁻³)", "note": "In HSE06 it has a moment. In HSE06, r²SCAN, TASK and LAK it mixes so much with the band that its mass is rough.", "HSE06": 0.102, "r²SCAN": 0.114, "TASK": 0.109, "LAK": 0.112}, {"member": "6.25% of the As sites (1.4×10²¹ cm⁻³)", "note": "In HSE06, r²SCAN, TASK and LAK it mixes so much with the band that its mass is rough.", "HSE06": 0.186, "r²SCAN": 0.176, "TASK": 0.17, "LAK": 0.175}], "agreement": {"margin": 0.03, "all methods": {"on_each_member's_sign": {"agree": 2, "disagree": 0}, "on_each_pair's_order": {"agree": 1, "disagree": 0}}, "r²SCAN against HSE06": {"on_each_member's_sign": {"agree": 2, "disagree": 0}, "on_each_pair's_order": {"agree": 1, "disagree": 0}, "mean_difference": 0.001, "mean_absolute_difference_as_percent_of_the_mean_size": 7.6, "mean_absolute_difference_in_changes_between_members_as_percent_of_their_mean_size": 26.2}, "TASK against HSE06": {"on_each_member's_sign": {"agree": 2, "disagree": 0}, "on_each_pair's_order": {"agree": 1, "disagree": 0}, "mean_difference": -0.0045, "mean_absolute_difference_as_percent_of_the_mean_size": 8.0, "mean_absolute_difference_in_changes_between_members_as_percent_of_their_mean_size": 27.4}, "LAK against HSE06": {"on_each_member's_sign": {"agree": 2, "disagree": 0}, "on_each_pair's_order": {"agree": 1, "disagree": 0}, "mean_difference": -0.0005, "mean_absolute_difference_as_percent_of_the_mean_size": 7.3, "mean_absolute_difference_in_changes_between_members_as_percent_of_their_mean_size": 25.0}}}, {"quantity": "the holes' optical mass, in free electron masses", "methods_and_checks": ["Plane-wave PAW calculations in VASP 6.6.1 (our patched build) of ordered supercells with the undoped lattice, on r²SCAN's structures (with rVV10 in a layered host), with no spin–orbit coupling. Our own script unfolds their bands onto the host's. The masses missed our check against measured plasma energies: for 10 pairs of host and dopant, HSE06's median error was 32%, and the meta-GGAs' 19 to 34%. In HSE06, Mo in In₂O₃ got no mass, and counts as a miss. P in Ge was within 1%, Sn in In₂O₃ about 10% too light, C in GaAs 45% too heavy, and Nb in SrTiO₃ 65% too light. Two labs' masses for Al in ZnO themselves differ by a factor of 1.8. Between two shapes of cell, for 120 donors and acceptors in r²SCAN, the dopant's effect on the Fermi level differed by a median of 0.006 eV (2% of its depth), and for one in ten by over 0.04 eV (9%). Its effect on the mass differed by under 4% of the mass for nine in ten."], "members": [{"member": "3.12% of the As sites (6.8×10²⁰ cm⁻³)", "note": "In HSE06 it has a moment. In HSE06, r²SCAN, TASK and LAK it mixes so much with the band that its mass is rough.", "HSE06": 0.529, "r²SCAN": 0.541, "TASK": 0.549, "LAK": 0.562}, {"member": "6.25% of the As sites (1.4×10²¹ cm⁻³)", "note": "In HSE06, r²SCAN, TASK and LAK it mixes so much with the band that its mass is rough.", "HSE06": 0.52, "r²SCAN": 0.55, "TASK": 0.551, "LAK": 0.568}], "agreement": {"margin": 0.04, "all methods": {"on_each_member's_sign": {"agree": 2, "disagree": 0}, "on_each_pair's_order": {"agree": 0, "disagree": 0, "too_close_to_tell": 1}}, "r²SCAN against HSE06": {"on_each_member's_sign": {"agree": 2, "disagree": 0}, "on_each_pair's_order": {"agree": 0, "disagree": 0, "too_close_to_tell": 1}, "mean_difference": 0.021, "mean_absolute_difference_as_percent_of_the_mean_size": 4.0, "mean_absolute_difference_in_changes_between_members_as_percent_of_their_mean_size": null}, "TASK against HSE06": {"on_each_member's_sign": {"agree": 2, "disagree": 0}, "on_each_pair's_order": {"agree": 0, "disagree": 0, "too_close_to_tell": 1}, "mean_difference": 0.0255, "mean_absolute_difference_as_percent_of_the_mean_size": 4.9, "mean_absolute_difference_in_changes_between_members_as_percent_of_their_mean_size": null}, "LAK against HSE06": {"on_each_member's_sign": {"agree": 2, "disagree": 0}, "on_each_pair's_order": {"agree": 0, "disagree": 0, "too_close_to_tell": 1}, "mean_difference": 0.0405, "mean_absolute_difference_as_percent_of_the_mean_size": 7.7, "mean_absolute_difference_in_changes_between_members_as_percent_of_their_mean_size": null}}}, {"quantity": "the holes' optical mass over that of the undoped host's rigid bands with as many, less one, in %", "methods_and_checks": ["Plane-wave PAW calculations in VASP 6.6.1 (our patched build) of ordered supercells with the undoped lattice, on r²SCAN's structures (with rVV10 in a layered host), with no spin–orbit coupling. Our own script unfolds their bands onto the host's. Between two shapes of cell, for 120 donors and acceptors in r²SCAN, the dopant's effect on the Fermi level differed by a median of 0.006 eV (2% of its depth), and for one in ten by over 0.04 eV (9%). Its effect on the mass differed by under 4% of the mass for nine in ten."], "members": [{"member": "3.12% of the As sites (6.8×10²⁰ cm⁻³)", "note": "In HSE06 it has a moment. In HSE06, r²SCAN, TASK and LAK it mixes so much with the band that its mass is rough.", "HSE06": 1.0, "r²SCAN": 0.0, "TASK": 1.0, "LAK": 0.0}, {"member": "6.25% of the As sites (1.4×10²¹ cm⁻³)", "note": "In HSE06, r²SCAN, TASK and LAK it mixes so much with the band that its mass is rough.", "HSE06": -5.0, "r²SCAN": -4.0, "TASK": -3.0, "LAK": -3.0}], "agreement": {"margin": 8.0, "all methods": {"on_each_member's_sign": {"agree": 0, "disagree": 0, "too_close_to_tell": 2}, "on_each_pair's_order": {"agree": 0, "disagree": 0, "too_close_to_tell": 1}}, "r²SCAN against HSE06": {"on_each_member's_sign": {"agree": 0, "disagree": 0, "too_close_to_tell": 2}, "on_each_pair's_order": {"agree": 0, "disagree": 0, "too_close_to_tell": 1}, "mean_difference": 0.0, "mean_absolute_difference_as_percent_of_the_mean_size": null, "mean_absolute_difference_in_changes_between_members_as_percent_of_their_mean_size": null}, "TASK against HSE06": {"on_each_member's_sign": {"agree": 0, "disagree": 0, "too_close_to_tell": 2}, "on_each_pair's_order": {"agree": 0, "disagree": 0, "too_close_to_tell": 1}, "mean_difference": 1.0, "mean_absolute_difference_as_percent_of_the_mean_size": null, "mean_absolute_difference_in_changes_between_members_as_percent_of_their_mean_size": null}, "LAK against HSE06": {"on_each_member's_sign": {"agree": 0, "disagree": 0, "too_close_to_tell": 2}, "on_each_pair's_order": {"agree": 0, "disagree": 0, "too_close_to_tell": 1}, "mean_difference": 0.5, "mean_absolute_difference_as_percent_of_the_mean_size": null, "mean_absolute_difference_in_changes_between_members_as_percent_of_their_mean_size": null}}}]}